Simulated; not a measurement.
{"formula": "La(HCO2)3", "space_group": "R3m", "property": "phonon spectrum", "method": {"name": "harmonic phonons by finite displacements in r²SCAN", "program": "The DFT code for the forces and phonopy 4.13 for the interpolation, with our own scripts for the force constants and sums", "known_error": "In our tests of r²SCAN on insulators without moments, the highest optical frequency at Γ, without any longitudinal shift, was typically 1.3% from the measured one (91 crystals) and the entropy at 298 K 1.2% (62), with nine in ten within about 6 and 4%, but one soft polar mode was 30% too low."}, "notes": ["The force constants are from frozen waves at 6 distinct wavevectors, on a superlattice that is at least 13 Å across.", "The LO–TO splitting is from Born charges and ε∞ found by perturbation theory with r²SCAN.", "The sums over the modes are given whether or not the crystal survives to each temperature, and leave out anharmonicity and thermal expansion.", "An instability between the calculated wavevectors could be missed, as could a weak one to a uniform strain.", "The Debye temperature is that of a Debye spectrum with the same mean frequency, and can lie far from the usual one, which rests on the sound waves.", "The dispersion's lines are in the reciprocal axes of the conventional cell, and run from Γ up to the wave that doubles the primitive cell. A point with * is interpolated, which is least sure for the lowest branches, and can make a real mode imaginary. At ζ = 0 the longitudinal modes have their shift for that direction.", "Wavevectors q are in the reciprocal axes of the conventional cell. After ≡ comes the shortest equivalent one.", "The remaining notes are on the crystal's structure and ground state.", "The gap in r²SCAN is typically 20 to 30% too narrow, by our tests."], "structure": {"cell": {"a": 10.729, "c": 4.171}, "sites": [["La", "3a", 0, 0, 0], ["H", "9b", 0.1616, 0.8384, 0.4569], ["C", "9b", 0.1805, 0.8195, 0.2071], ["O", "9b", 0.135, 0.865, 0.9861], ["O", "9b", 0.248, 0.752, 0.1638]], "relaxed_in": "r²SCAN", "starting_structure": "a calculated one from the Materials Project"}, "values": {"has_imaginary_modes": false, "highest_frequency_cm-1": 3023, "optical_frequencies_at_gamma_cm-1": [115, 115, 116, 152, 152, 159, 172, 172, 188, 216, 216, 236, 238, 238, 262, 262, 262, 267, 778, 778, 778, 1087, 1097, 1097, 1378, 1378, 1381, 1424, 1443, 1443, 1592, 1592, 1594, 3021, 3022, 3022], "frequencies_at_zone_boundary_cm-1": {"q = (0, 1/2, 1) ≡ (1/2, 1/2, 0)": [58, 66, 83, 97, 129, 132, 150, 155, 162, 171, 191, 199, 209, 227, 227, 243, 255, 258, 269, 278, 281, 776, 778, 781, 1091, 1094, 1097, 1375, 1377, 1385, 1428, 1438, 1453, 1583, 1594, 1690, 3021, 3022, 3022], "q = (1/2, 0, 1/2)": [75, 99, 115, 115, 129, 148, 163, 167, 176, 178, 190, 203, 211, 212, 217, 237, 238, 244, 257, 261, 308, 783, 784, 788, 1089, 1091, 1093, 1372, 1377, 1380, 1438, 1439, 1440, 1576, 1597, 1620, 3022, 3022, 3023], "q = (0, 0, 3/2) ≡ (0, 1, 1/2)": [85, 85, 85, 108, 129, 129, 150, 176, 176, 194, 203, 203, 213, 213, 216, 216, 240, 240, 261, 261, 308, 782, 782, 790, 1089, 1089, 1095, 1368, 1368, 1387, 1438, 1438, 1446, 1594, 1599, 1599, 3021, 3022, 3022]}, "dispersion_cm-1": {"(ζ, 0, 0)": {"ζ = 0": [0, 0, 0, 115, 116, 119, 152, 154, 159, 172, 173, 188, 216, 236, 238, 238, 261, 262, 262, 267, 321, 778, 778, 779, 1087, 1097, 1097, 1378, 1380, 1381, 1424, 1443, 1452, 1592, 1594, 1683, 3021, 3022, 3022], "ζ = 3/4*": [63, 68, 79, 96, 132, 135, 147, 151, 162, 164, 197, 203, 207, 221, 233, 249, 251, 257, 270, 270, 289, 776, 776, 783, 1091, 1094, 1097, 1375, 1377, 1385, 1430, 1437, 1453, 1586, 1590, 1690, 3021, 3022, 3022], "ζ = 3/2": [58, 66, 83, 97, 129, 132, 150, 155, 162, 171, 191, 199, 209, 227, 227, 243, 255, 258, 269, 278, 281, 776, 778, 781, 1091, 1094, 1097, 1375, 1377, 1385, 1428, 1438, 1453, 1583, 1594, 1690, 3021, 3022, 3022]}, "(ζ, ζ, 0)": {"ζ = 0": [0, 0, 0, 115, 116, 119, 152, 154, 159, 172, 173, 188, 216, 236, 238, 238, 261, 262, 262, 267, 321, 778, 778, 779, 1087, 1097, 1097, 1378, 1380, 1381, 1424, 1443, 1452, 1592, 1594, 1683, 3021, 3022, 3022], "ζ = 1/3*": [46, 62, 78, 91, 130, 137, 144, 156, 159, 171, 184, 202, 209, 221, 240, 245, 251, 259, 267, 270, 298, 776, 778, 781, 1089, 1095, 1097, 1375, 1378, 1384, 1427, 1440, 1453, 1585, 1594, 1688, 3021, 3022, 3022], "ζ = 1/2": [58, 66, 83, 97, 129, 132, 150, 155, 162, 171, 191, 199, 209, 227, 227, 243, 255, 258, 269, 278, 281, 776, 778, 781, 1091, 1094, 1097, 1375, 1377, 1385, 1428, 1438, 1453, 1583, 1594, 1690, 3021, 3022, 3022]}, "(0, 0, ζ)": {"ζ = 0": [0, 0, 0, 115, 115, 116, 152, 152, 172, 172, 188, 196, 216, 216, 238, 238, 245, 261, 261, 267, 286, 778, 778, 793, 1087, 1097, 1097, 1378, 1378, 1391, 1435, 1443, 1443, 1592, 1592, 1609, 3021, 3022, 3022], "ζ = 3/4": [87, 91, 91, 116, 140, 140, 161, 161, 179, 185, 185, 186, 211, 211, 217, 239, 246, 246, 264, 264, 310, 782, 782, 782, 1092, 1092, 1093, 1377, 1377, 1382, 1434, 1434, 1448, 1579, 1579, 1673, 3021, 3021, 3023], "ζ = 3/2": [85, 85, 85, 108, 129, 129, 150, 176, 176, 194, 203, 203, 213, 213, 216, 216, 240, 240, 261, 261, 308, 782, 782, 790, 1089, 1089, 1095, 1368, 1368, 1387, 1438, 1438, 1446, 1594, 1599, 1599, 3021, 3022, 3022]}}, "density_of_states": {"bin_width_cm-1": 200, "percent_of_modes": [29, 24, 0, 8, 0, 8, 8, 13, 3, 0, 0, 0, 0, 0, 0, 8]}, "mean_frequency_cm-1": 816, "mean_frequency_by_element_cm-1": {"La": 135, "H": 1651, "C": 906, "O": 468}, "debye_temperature_of_the_mean_frequency_K": 1566, "widest_gap_cm-1": 1326, "branch_groups": [{"branches": 21, "range_cm-1": [0, 321], "kinetic_energy_percent": {"O": 61, "C": 17, "La": 14}}, {"branches": 3, "range_cm-1": [775, 793], "kinetic_energy_percent": {"O": 74, "C": 23}}, {"branches": 3, "range_cm-1": [1087, 1097], "kinetic_energy_percent": {"H": 59, "C": 36}}, {"branches": 3, "range_cm-1": [1368, 1391], "kinetic_energy_percent": {"O": 55, "C": 40}}, {"branches": 3, "range_cm-1": [1424, 1454], "kinetic_energy_percent": {"H": 79, "O": 16}}, {"branches": 3, "range_cm-1": [1576, 1695], "kinetic_energy_percent": {"C": 66, "O": 21, "H": 13}}, {"branches": 3, "range_cm-1": [3021, 3023], "kinetic_energy_percent": {"H": 92}}], "zero_point_energy_meV_per_atom": 151.8, "vibrational_free_energy_meV_per_atom": {"50 K": 152, "100 K": 150, "200 K": 141, "298 K": 127, "600 K": 55, "1000 K": -82}, "vibrational_entropy_J_per_K_mol_atoms": {"50 K": 1.3, "100 K": 4.9, "200 K": 11.8, "298 K": 16.8, "600 K": 27.9, "1000 K": 37.9}, "isochoric_heat_capacity_J_per_K_mol_atoms": {"50 K": 2.9, "100 K": 7.8, "200 K": 11.8, "298 K": 13.7, "600 K": 18.1, "1000 K": 21.1}, "isochoric_specific_heat_at_298_K_J_per_g_K": 0.649, "mean_on_site_force_constant_N_per_m": {"La": 189, "H": 222, "C": 925, "O": 413}, "rms_displacement_along_one_axis_at_298_K_Å": {"La": 0.081, "H": 0.222, "C": 0.118, "O": 0.127}, "rms_displacement_along_one_axis_at_0_K_Å": {"La": 0.034, "H": 0.153, "C": 0.066, "O": 0.069}, "rms_displacement_by_axis_at_298_K_Å": {"La": {"c": 0.077, "perpendicular to c": 0.083}, "H": {"c": 0.128, "perpendicular to c": 0.256}, "C": {"c": 0.098, "perpendicular to c": 0.127}, "O": {"c": 0.112, "perpendicular to c": 0.133}}}, "ground_state": {"method": "r²SCAN", "program": "dft", "energy_above_hull_meV_per_atom": 123, "magnetic_order": "none"}, "notes_on_the_results": {"notes": ["The optical frequencies at Γ are without the shift of the longitudinal modes, which takes none above the highest.", "The zone's boundary is listed only where a wave doubles the cell. The softest mode there has 68% of its kinetic energy on La and 26% on O."]}, "run_times": {"this_property": ["r²SCAN single point, 19 runs (13 atoms, 128 k-points): 10 to 18 s each on 4 vCPUs (AMD EPYC), summing to 4.6 min.", "r²SCAN single point, 84 runs: from 8 s (26 atoms, 64 k-points) to 22 s (52 atoms, 32 k-points) on 16 vCPUs (AMD EPYC), summing to 18 min.", "r²SCAN DFPT permittivity and Born charges with their ground state (13 atoms, 112 k-points, further k-points of its own for the field's response): 13 s on 4 vCPUs (Intel Xeon 6975P-C).", "phonopy, phonon spectrum and thermal properties from given force constants (13 atoms): 6 s on 4 vCPUs (AMD EPYC).", "phonopy, phonon density of states from given force constants (13 atoms): 4 s on 4 vCPUs (AMD EPYC).", "phonopy, phonon dispersion from given force constants (13 atoms): 2 s on 4 vCPUs (AMD EPYC).", "Together these used 5.2 vCPU-hours."]}}